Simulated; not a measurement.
{"formula": "ScPdAgZn", "space_group": "F-43m", "property": "plasma frequency and Fermi velocity", "method": {"name": "r²SCAN", "program": "The DFT code and BoltzTraP2 26.3.1", "known_error": "In our tests on 28 metals, its plasma frequencies missed the measured ones by 13% in the median and were mostly too high, most of all in the magnets Fe and FeSn, at 1.7 and 2.6 times the measured."}, "notes": ["BoltzTraP2 interpolated the bands from 120 irreducible k-points. The sums over the Fermi surface are at 300 K, without spin–orbit coupling. The plasma frequency is Drude's, unscreened. All electrons are taken to have one mean free path λ, which isn't calculated. Correlations that make electrons heavier are left out."], "structure": {"cell": {"a": 6.422}, "sites": [["Sc", "4a", 0, 0, 0], ["Pd", "4c", 0.25, 0.25, 0.25], ["Ag", "4d", 0.75, 0.75, 0.75], ["Zn", "4b", 0.5, 0.5, 0.5]], "relaxed_in": "r²SCAN", "starting_structure": "a calculated one from the Open Quantum Materials Database"}, "values": {"plasma_frequency_eV": 6.05, "rms_fermi_velocity_1e5_m_per_s": 6.82, "resistivity_times_mean_free_path_1e-16_ohm_m2": 9.42}, "ground_state": {"method": "r²SCAN", "program": "dft", "energy_above_hull_meV_per_atom": 62, "magnetic_order": "none"}, "notes_on_the_results": {"notes": ["On their own k-mesh, these sums have 0.50 states per eV and atom at the Fermi level."]}, "run_times": {"this_property": ["r²SCAN single point with band energies, 3 runs (4 atoms, 9×9×9 k-mesh): from 8 s (bands at 47 k-points) to 24 s (bands at 320 k-points) on 4 vCPUs, summing to 45 s.", "BoltzTraP2, band interpolation and Boltzmann transport, 2 runs (4 atoms, 4 bands): 12 s (120 irreducible k-points) and 13 s (47 irreducible k-points) on 4 vCPUs (AMD EPYC).", "Together these used 4.7 vCPU-minutes."]}}